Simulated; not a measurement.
{"property": "adsorption energy", "adsorbate": "HexSH", "adsorbate_name": "hexanethiol", "adsorbate_formula": "C6H14S", "surface": "bare α-MoO₃(010)", "series": ["Adsorption of H2S and the thiols, RSH, on bare α-MoO₃(010), changing the group R", "Adsorption of HexSH on bare oxides, changing the oxide"], "definition": "The energy of the slab with one adsorbate, less those of the relaxed clean slab and the free adsorbate, so that a negative one means binding. It has no zero-point, thermal or spin–orbit term.", "method": "Plane-wave PAW DFT, with a dipole correction and Gaussian smearing of 0.01 eV, extrapolated to none. r²SCAN+rVV10 relaxed the slabs at a cutoff of 570 eV with a shifted 2×2 mesh. rev-vdW-DF2, RPBE-D3 and HSE06-D3 are self-consistent single points on those structures, at 510 eV. D3 is the dftd3 library's, with zero damping for RPBE and Becke–Johnson damping for HSE06. The free adsorbate is in a box, at Γ, relaxed from a conformer that the learned potential OrbMol chose. The DFT code's cutoffs are the middle of a smooth edge, and its single points have its search for lower electronic states. The slab's runs have no spin, and that with the adsorbate was tested for a magnetic state. This state may have a partly filled band, so it and the clean slab also had single points with a shifted 4×4 mesh. Those move its energy in r²SCAN+rVV10 only by 0.00 eV, and the first mesh's values are kept.", "slab": "The slab was cut from the bulk crystal, with one double layer of octahedra, of which the lower Mo and two in three of their O are held. Its cell has 54 O and 18 Mo, and one adsorbate on one side, which is 0.77 per nm².", "search": "The learned potential PET-MAD with D3 and another learned potential proposed poses from 240 starts and 48 further moves. DFT took a few steps in 10 trials, and went on to relax 4. The search was for the whole molecule, and didn't look for its reactions, whose products may lie much lower. Starts were put in contact, so a barrier may lie between the gas and a structure here.", "known_errors": "Against 25 measured energies of small molecules on bare MgO, TiO₂ and ZnO, r²SCAN+rVV10 passed our check. It missed them by 0.12 eV on average (20% of their mean), always binding too strongly, and changes between like cases by 0.08 eV (23%). The other methods' errors in the energies were 9% in rev-vdW-DF2, 17% in RPBE-D3, 24% in HSE06-D3 and 19% in ωB97M-V. None of those adsorbates had S, so this case counts as unchecked. In 76 adsorptions of molecules on silicon and, less often, its oxide and nitride, mostly weak ones, the mean differences from our values corrected to CCSD(T) were 8% (0.05 eV) for r²SCAN+rVV10, 10% for rev-vdW-DF2, 12% for ωB97M-V, 15% for RPBE-D3 and 17% for HSE06-D3. In 70 random cases, two searches that were at least as thorough as this one differed by over 0.05 eV in five (by up to 1.2 eV, or about 50%), and in a sixth only one of them found a minimum with the molecule whole. So a lower structure is missed in a few per cent or more. In 25 cases, 1.3 to 2 times the area moved the energy by 0.02 eV on average (1%), and 0.19 at most. In 27 cases on nine crystalline faces, a slab half as thick again moved it by 0.01 eV on average (1%) and 0.08 at most, but on rutile TiO₂(110) the thickness moved it by up to 0.3 eV (12%).", "notes": ["The face's indices are those of the setting Pbnm. The slab is one sheet, which is too thin for a step that removes Mo."], "doubts": ["Some of these results are doubtful; see the notes after them."], "adsorption_energy_eV": {"r²SCAN+rVV10": -0.56, "rev-vdW-DF2": -0.49, "RPBE-D3": -0.51, "HSE06-D3": -0.57}, "agreement": "The 4 functionals agree on the sign. They span 0.08 eV, or 14% of r²SCAN+rVV10's value.", "log10_of_the_desorption_rate_per_s": {"about": "Only an estimate, which takes the binding energy for the barrier. Its prefactor of 1e16 per second is assumed, and could be off by two or three powers of ten. Each 0.1 eV of error in the energy is about another, and r²SCAN+rVV10 mostly binds too strongly, so the true rate is probably higher, and may lie outside the range. A reaction may come first.", "150 °C": {"r²SCAN+rVV10": 9, "range_over_the_functionals": [9, 10]}, "300 °C": {"r²SCAN+rVV10": 11, "range_over_the_functionals": [11, 12]}}, "in_r²SCAN+rVV10": {"geometry": {"about": "A bond here is a distance within 0.4 Å of the sum of two covalent radii, or 0.3 Å with H.", "binding": "No atom of it is within bonding distance of the surface, and it has no ordinary hydrogen bond.", "pair_that_comes_nearest_to_a_bond_ang": {"adsorbate S to surface O": 3.22}, "height_of_its_lowest_S_over_the_outermost_O_ang": 1.89, "largest_move_in_the_slab_but_for_H_ang": {"O": 0.08}, "shortest_distance_to_its_periodic_images_ang": 2.94}, "parts_of_the_energy_eV": {"straining_the_slab": 0.02, "straining_the_adsorbate": 0.03, "between_its_periodic_images_without_the_slab": -0.03, "joining_the_two_in_those_shapes": -0.58}, "rVV10's_term_within_the_whole_eV": -0.38, "bader_charges_e": {"net_on_the_adsorbate's_atoms": 0.13}, "dipole_of_the_free_adsorbate_debye": 1.62, "shift_of_the_vacuum_level_on_adsorption_eV": -0.43, "other_relaxed_structures": [{"binding": "No atom of it is within bonding distance of the surface, and it has no ordinary hydrogen bond.", "energy_from_the_same_zero_eV": -0.51}], "structure": {"about": "In Å, from the slab's nearest atom, with z along the outward normal.", "cell_ang": [[11.036, 0.0, 0.0], [0.0, 11.71, 0.0], [0.0, 0.0, 30.0]], "adsorbate": ["C -5.43 1.61 2.21", "C -4.38 1.94 3.26", "C -2.98 1.50 2.85", "C -1.93 1.80 3.92", "C -0.50 1.40 3.52", "C -0.01 2.20 2.33", "S 1.74 1.93 1.90", "H -6.42 1.96 2.51", "H -5.49 0.54 2.03", "H -5.18 2.10 1.26", "H -4.65 1.46 4.21", "H -4.37 3.02 3.46", "H -2.98 0.43 2.63", "H -2.72 2.01 1.92", "H -2.20 1.27 4.84", "H -1.94 2.87 4.16", "H -0.47 0.33 3.28", "H 0.18 1.55 4.37", "H -0.61 2.00 1.44", "H -0.07 3.27 2.53", "H 1.70 0.59 1.89"], "nearest_atoms_of_the_slab": ["O 0.00 0.00 0.00", "O 0.03 4.03 0.01", "O -3.60 0.01 0.00", "O -3.60 3.97 0.02", "O -7.31 0.02 0.01", "O -7.27 4.00 0.03", "O 0.04 1.96 -1.83", "O -3.62 1.95 -1.85", "Mo 0.04 0.22 -1.66", "O -7.30 1.95 -1.84", "Mo -3.63 0.21 -1.66", "Mo 0.05 4.14 -1.66", "O -5.46 3.83 -2.18", "Mo -3.62 4.12 -1.64"]}}, "orbital_levels_from_the_vacuum_eV": {"about": "A thin slab's edges differ from a thick crystal's, and may be those of either face. An empty level within 1.2 eV of the vacuum is left out.", "r²SCAN+rVV10": {"clean_slab_over_the_whole_zone": {"highest_filled": -8.9, "lowest_empty": -6.58}, "free_adsorbate": {"highest_filled": -5.74}, "clean_slab_on_the_mesh": {"highest_filled": -9.01, "lowest_empty": -6.4}, "with_the_adsorbate_on_the_mesh": {"highest_filled": -6.09, "lowest_empty": -5.97, "shares_of_those_on_the_adsorbate": [0.93, 0.02]}}, "HSE06": {"clean_slab_over_the_whole_zone": {"highest_filled": -9.62, "lowest_empty": -6.35}, "free_adsorbate": {"highest_filled": -6.36}, "clean_slab_on_the_mesh": {"highest_filled": -9.74, "lowest_empty": -6.15}, "with_the_adsorbate_on_the_mesh": {"highest_filled": -6.48, "lowest_empty": -5.9, "shares_of_those_on_the_adsorbate": [0.95, 0.0]}}}, "notes_on_the_results": {"doubts": ["With the adsorbate the slab has little or no gap in r²SCAN+rVV10, so the energy may depend more than usual on the cell, the mesh and the functional."]}, "runs_below": "They are those on the slab with its adsorbate, and any that ran out of memory. The references' had like inputs, and are left out with their warnings. The first steps were stopped after six on purpose, which the DFT code can call a failure.", "run_times": ["run in the DFT code that needed more memory, 4 runs: 40 to 2,767 s each on 8 vCPUs (AMD EPYC, Intel Xeon).", "relaxations with a learned potential, and not DFT (93 atoms): 42 s on one shared H100.", "search for poses with the learned potential PET-MAD-S 1.6.0 and D3 (93 atoms): 1,604 s on 16 vCPUs (AMD EPYC).", "r²SCAN+rVV10 first steps from several poses in the DFT code, 3 runs (93 atoms): 424 to 1,718 s each on 8 vCPUs (AMD EPYC, Intel Xeon).", "r²SCAN+rVV10 relaxation, 3 runs (93 atoms): 129 to 230 s each on 8 vCPUs (AMD EPYC, Intel Xeon).", "r²SCAN+rVV10 single point, 3 runs (93 atoms): 505 to 1,895 s each on 16 vCPUs (AMD EPYC, Intel Xeon).", "rev-vdW-DF2 and RPBE single points (93 atoms): 87 s on 8 vCPUs (AMD EPYC).", "HSE06 single point (93 atoms): 539 s on 16 vCPUs (AMD EPYC)."]}